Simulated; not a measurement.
{"formula": "ScTaCo4", "space_group": "F-43m", "property": "Bader charges", "method": {"name": "r²SCAN, with Bader's analysis of the density", "program": "our DFT code", "known_error": "In our tests on over 100 crystals, our DFT code's and VASP's mean charges of an element differed by 0.01 e in the median, and by about 0.3 e at most, in perchlorates, where our DFT code's match a calculation with all the electrons."}, "notes": ["A Bader charge is not an oxidation state: in a salt it's usually smaller, and in an alloy it also counts how the atoms share the space.", "Our own script averages the atoms' charges, and gives any maximum of the density on a bond between two like atoms of a non-metal or metalloid to those atoms.", "Electrons between the atoms, as in an electride, count as an atom's unless the density has a maximum there.", "The values leave out spin–orbit coupling.", "The remaining notes are on the crystal's structure and ground state.", "r²SCAN puts the magnetic metals Cr, Fe and Co too low in energy beside many of their compounds, so one that has been made can seem unstable, most of all where that element is among its competing phases.", "r²SCAN can give a metal moments that are too large, or that the real one lacks, and can choose the wrong order."], "values": {"mean_charges_e": {"Sc": 1.51, "Ta": 0.89, "Co": -0.6}, "mean_basin_volumes_Å3": {"Sc": 9.8, "Ta": 15.8, "Co": 13.3}}, "structure": {"cell": {"a": 6.801}, "sites": [["Sc", "4a", 0, 0, 0], ["Ta", "4c", 0.25, 0.25, 0.25], ["Co", "16e", 0.625, 0.625, 0.625]], "relaxed_in": "r²SCAN", "starting_structure": "a calculated one from the Alexandria database"}, "ground_state": {"method": "r²SCAN", "program": "our DFT code", "energy_above_hull_meV_per_atom": 70, "magnetic_order": "ferromagnetic"}, "run_times": {"this_property": ["Our DFT code, r²SCAN single point with Bader charges (6 atoms, 10×10×10 k-mesh, spin-polarised): 27 s on 4 vCPUs (AMD EPYC)."]}}